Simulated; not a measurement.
{"formula": "NaLiHgTe2", "space_group": "C2/m", "property": "relaxed structure and formation energy", "method": {"name": "r²SCAN+rVV10", "program": "dft"}, "notes": ["The values with spin–orbit coupling rest on a further run, with no atom moved. All the others leave it out.", "The hull is built from a list of measured and predicted phases of these elements, in the same method. Most of those were relaxed by a learned potential and then loosely by DFT, which in a few left the potential's cell as it was.", "A label such as Te1 counts that element's sites, in the structure's order.", "Our list of phases has no other structure of this formula, so none was compared.", "Without spin–orbit coupling, a narrow gap in r²SCAN+rVV10 of a compound of Sb, Te, Hg or Tl can be too wide as well as too narrow.", "With spin–orbit coupling a gap in r²SCAN+rVV10 is usually too narrow, so it needn't be nearer the real one than the gap without."], "structure": {"cell": {"a": 15.01, "b": 4.562, "c": 10.875, "beta": 128.09}, "sites": [["Na", "4i", 0.2233, 0, 0.1402], ["Li", "4i", 0.3595, 0, 0.5759], ["Hg", "4i", 0.0445, 0, 0.7034], ["Te", "4i", 0.1823, 0, 0.6003], ["Te", "4i", 0.4324, 0, 0.1244]], "relaxed_in": "r²SCAN+rVV10", "before_relaxation": {"source": "a calculated one from the Alexandria database", "space_group": "C2/m", "cell": {"a": 15.276, "b": 4.636, "c": 10.981, "beta": 127.99}, "sites": [["Na", "4i", 0.2281, 0, 0.1421], ["Li", "4i", 0.3591, 0, 0.5759], ["Hg", "4i", 0.0428, 0, 0.7027], ["Te", "4i", 0.1822, 0, 0.5997], ["Te", "4i", 0.4335, 0, 0.1248]]}}, "values": {"formation_energy_eV_per_atom": -0.724, "energy_above_hull_meV_per_atom": 40, "cohesive_energy_eV_per_atom": 2.42, "band_gap_eV": 0.85, "gap_is_direct": false, "least_direct_gap_eV": 1.06, "density_g_per_cm3": 5.5, "volume_Å3_per_atom": 29.31, "magnetic_order": "none", "formation_energy_with_spin_orbit_eV_per_atom": -0.728, "band_gap_with_spin_orbit_eV": 0.7, "least_direct_gap_with_spin_orbit_eV": 0.9, "dimensions_of_bonding": 3, "is_polar": false, "nearest_neighbours_Å": {"Li–Te": 2.79, "Hg–Te": 2.83, "Na–Te": 3.2}, "neighbours": {"Na": "5 Te (2 at 3.20, 1 at 3.25 and 2 at 3.26 Å) and 2 Hg at 3.60 Å", "Li": "4 Te (2 at 2.79, 1 at 2.80 and 1 at 2.83 Å) and 2 Hg at 3.18 Å [LiTe₄ tetrahedron, angles 104 to 115°]", "Hg": "4 Te (2 at 2.83, 1 at 2.90 and 1 at 2.94 Å), 2 Li at 3.18 Å and 2 Na at 3.60 Å [HgTe₄ tetrahedron, angles 100 to 115°]", "Te1": "3 Li (2 at 2.79 and 1 at 2.83 Å), 2 Hg at 2.90 and 2.94 Å and 2 Na at 3.20 Å", "Te2": "1 Li at 2.80 Å, 2 Hg at 2.83 Å and 3 Na (1 at 3.25 and 2 at 3.26 Å)"}, "shortest_distances_of_other_pairs_Å": {"Li–Li": 3.47, "Hg–Hg": 3.75, "Na–Li": 3.83}, "lowest_mixture_of_other_formulas": [{"formula": "NaLiTe", "space_group": "Pnma", "share_of_atoms": 0.6, "formation_energy_eV_per_atom": -1.166, "structure_is_from": "the Materials Project"}, {"formula": "HgTe", "space_group": "F-43m", "share_of_atoms": 0.4, "formation_energy_eV_per_atom": -0.161, "structure_is_from": "the Materials Project"}], "energy_above_that_mixture_meV_per_atom": 40}, "notes_on_the_results": {"notes": ["DFT reaches this structure both by itself and after a learned potential has taken the relaxation's first steps. No distortion of lower symmetry was looked for, except any that an order of spins or orbitals brings, so the crystal may be unstable against one.", "Through its 5 Te, Na shares edges with 4 Na, 1 Li and 3 Hg, and corners with 7 Li and 4 Hg. Through its 4 Te, Li shares edges with 1 Na, 2 Li and 2 Hg, and corners with 7 Na, 2 Li (Li–Te–Li 110°) and 4 Hg. Through its 4 Te, Hg shares edges with 3 Na, 2 Li and 1 Hg, and corners with 4 Na, 4 Li and 2 Hg (Hg–Te–Hg 107°).", "The formation energy is relative to bcc Na, bcc Li, solid Hg and trigonal Te.", "No moments survive from a start with parallel spins.", "The band gap is indirect, from Γ to the zone-boundary point k = (1, 0, −0.5). The least direct gap lies at Γ. Here k is in the reciprocal axes of the conventional cell."], "on_the_method": {"known_error": "On compounds with a large volume per atom in our tests, it missed measured formation enthalpies by 0.06 eV per atom and volumes by 1.7% on average. Its competing phases and elements may have used any of our builds. Put on one zero, their energies agreed within 0.13 meV per atom in nine of ten, but about one magnetic run in fifty ended in another state."}}, "run_times": {"relaxation_and_ground_state": ["The learned potential PET-MAD, first guess at the structure, which DFT may not use (10 atoms): 11 s on 4 vCPUs (AMD EPYC).", "r²SCAN+rVV10 single point, 3 runs (10 atoms): from 14 s (24 k-points) to 22 s (36 k-points, spin-polarised) on 4 vCPUs (Intel Xeon), summing to 53 s.", "r²SCAN+rVV10 single point (10 atoms, 144 k-points): 9 s on 16 vCPUs (Intel Xeon).", "r²SCAN+rVV10 relaxation, 2 runs (10 atoms, 36 k-points): 13 s (5 steps) and 17 s (8 steps) on 16 vCPUs (Intel Xeon).", "r²SCAN+rVV10 single point with band energies (10 atoms, 40 k-points, bands at 87 k-points): 14 s on 16 vCPUs (Intel Xeon).", "r²SCAN+rVV10 single point with band energies, 2 runs (10 atoms, 40 k-points, bands at 22 k-points): 23 to 27 s each on 4 vCPUs (Intel Xeon).", "r²SCAN+rVV10+SOC single point with band energies, 2 runs (10 atoms, 24 k-points): 18 s (with a search for the band edges over many further k-points) and 20 s (bands at 9 k-points) on 16 vCPUs (Intel Xeon).", "Together these used 32 vCPU-minutes."]}}